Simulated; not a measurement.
{"formula": "MgCuZn", "space_group": "Imma", "property": "Bader charges", "method": {"name": "r²SCAN, with Bader's analysis of the density", "program": "our DFT code", "known_error": "In our tests on over 100 crystals, our DFT code's and VASP's mean charges of an element differed by 0.01 e in the median, and by about 0.3 e at most, in perchlorates, where our DFT code's match a calculation with all the electrons."}, "notes": ["A Bader charge is not an oxidation state: in a salt it's usually smaller, and in an alloy it also counts how the atoms share the space.", "Our own script averages the atoms' charges, and gives any maximum of the density on a bond between two like atoms of a non-metal or metalloid to those atoms.", "Electrons between the atoms, as in an electride, count as an atom's unless the density has a maximum there."], "values": {"mean_charges_e": {"Mg": 1.55, "Cu": -0.9, "Zn": -0.65}, "mean_basin_volumes_Å3": {"Mg": 6.3, "Cu": 19.2, "Zn": 19.0}}, "structure": {"cell": {"a": 5.007, "b": 5.054, "c": 7.041}, "sites": [["Mg", "4e", 0, 0.25, 0.628], ["Cu", "4a", 0, 0, 0], ["Zn", "4c", 0.25, 0.25, 0.25]], "relaxed_in": "r²SCAN", "starting_structure": "a calculated one from the Materials Project"}, "ground_state": {"method": "r²SCAN", "program": "our DFT code", "energy_above_hull_meV_per_atom": 0, "magnetic_order": "none"}, "run_times": {"this_property": ["Our DFT code, r²SCAN single point with Bader charges (6 atoms, 10×10×10 k-mesh): 24 s on 4 vCPUs (AMD EPYC)."]}}